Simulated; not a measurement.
{"formula": "MgHfN2", "space_group": "Pnma", "property": "Seebeck coefficient against doping and temperature", "of": {"carriers": "electrons"}, "method": {"name": "Boltzmann equation at a constant relaxation time, on HSE06's bands with spin–orbit coupling, as our own script fitted them to its levels and r²SCAN's", "program": "The DFT code and BoltzTraP2 26.3.1", "known_error": "In our only tests with gaps over 1 eV in r²SCAN, on three oxides and TiCoSb, whose gaps reach 2.2 eV, it fell short of all 14 measured coefficients, typically by a third."}, "notes": ["BoltzTraP2 interpolated the bands from 225 k-points that symmetry leaves distinct, and misses further points near the edges by about 2 meV.", "Each mass is that of one parabolic band with as many electrons and the same conductivity or Seebeck coefficient.", "The values without an axis are for grains of all orientations side by side.", "While one sign of carrier conducts, the coefficient depends on how the relaxation time changes with energy, and not on its length. The second set of values has scattering in proportion to the density of states, which in doped crystals missed measurements by more, nearly always falling short, and sometimes had the wrong sign.", "The highest power factor is sought among the dopings of 10¹⁷ to 10²¹ per cm³ that give the coefficient the carriers' own sign, and leave the Fermi level within 0.5 eV of the gap.", "Doping only moves the Fermi level in the static crystal's bands, which is crude at 10²¹ per cm³. Phonon drag and polarons are left out, and whether the crystal can be so doped or so heated isn't calculated.", "The remaining notes are on the crystal's structure and ground state.", "The gap in r²SCAN is typically 20 to 30% too narrow, by our tests."], "values": {"net_doping_per_cm3": [1e+18, 1e+19, 1e+20, 1e+21], "seebeck_coefficient_microvolt_per_K": {"300 K": [-484, -288, -115, -30], "600 K": [-570, -373, -184, -57], "900 K": [-622, -424, -232, -83]}, "seebeck_coefficient_with_scattering_by_density_of_states_microvolt_per_K": {"300 K": [-434, -241, -82, -11], "600 K": [-524, -327, -144, -23], "900 K": [-574, -376, -185, -39]}, "seebeck_coefficient_by_axis_microvolt_per_K": {"a": {"300 K": [-485, -290, -118, -28], "600 K": [-574, -377, -188, -54], "900 K": [-625, -428, -234, -78]}, "b": {"300 K": [-484, -289, -117, -26], "600 K": [-572, -375, -186, -54], "900 K": [-622, -424, -231, -81]}, "c": {"300 K": [-480, -284, -109, -42], "600 K": [-562, -364, -175, -71], "900 K": [-616, -419, -228, -94]}}, "conductivity_over_relaxation_time_1e18_per_ohm_m_s": {"300 K": [0.051, 0.51, 5.0, 39], "600 K": [0.049, 0.49, 4.7, 39], "900 K": [0.046, 0.46, 4.5, 38]}, "conductivity_over_relaxation_time_by_axis_1e18_per_ohm_m_s": {"a": {"300 K": [0.039, 0.39, 3.9, 33], "600 K": [0.038, 0.38, 3.8, 32], "900 K": [0.037, 0.37, 3.6, 31]}, "b": {"300 K": [0.082, 0.82, 8.0, 62], "600 K": [0.079, 0.79, 7.7, 62], "900 K": [0.075, 0.75, 7.3, 61]}, "c": {"300 K": [0.032, 0.32, 3.0, 22], "600 K": [0.029, 0.29, 2.7, 22], "900 K": [0.026, 0.26, 2.5, 22]}}, "fermi_level_above_the_conduction_band_bottom_eV": {"300 K": [-0.08, -0.02, 0.08, 0.36], "600 K": [-0.22, -0.09, 0.05, 0.36], "900 K": [-0.37, -0.19, 0.0, 0.34]}, "conductivity_mass_in_electron_masses": {"300 K": [0.55, 0.55, 0.57, 0.72], "600 K": [0.58, 0.58, 0.59, 0.72], "900 K": [0.61, 0.61, 0.63, 0.74]}, "seebeck_mass_in_electron_masses": {"300 K": [0.93, 0.93, 0.92, 0.99], "600 K": [0.91, 0.91, 0.9, 0.97], "900 K": [0.9, 0.9, 0.9, 0.96]}, "highest_power_factor_over_relaxation_time_1e10_W_per_m_K2_s": {"300 K": 6.7, "600 K": 17, "900 K": 29}, "doping_at_that_power_factor_per_cm3": {"300 K": 7e+19, "600 K": 2e+20, "900 K": 3e+20}, "seebeck_coefficient_at_that_power_factor_microvolt_per_K": {"300 K": -135, "600 K": -150, "900 K": -143}, "gap_of_these_bands_eV": 2.64}, "structure": {"cell": {"a": 6.368, "b": 4.419, "c": 7.386}, "sites": [["Mg", "4c", 0.0783, 0.25, 0.1187], ["Hf", "4c", 0.0878, 0.25, 0.6304], ["N", "4c", 0.4157, 0.25, 0.632], ["N", "4c", 0.4206, 0.25, 0.1152]], "relaxed_in": "r²SCAN", "starting_structure": "a calculated one from the Alexandria database"}, "ground_state": {"method": "r²SCAN", "program": "dft", "energy_above_hull_meV_per_atom": 49, "magnetic_order": "none"}, "notes_on_the_results": {"notes": ["The bands are r²SCAN's, corrected by a fit to HSE06's own levels at 40 k-points. Near the edges the fit misses a point that is left out of it by about 1 meV, on average.", "The bands have a gap of 2.64 eV, against a gap of 1.98 eV in r²SCAN with spin–orbit coupling.", "Within 0.3 eV of their bottom, the conduction bands have minima at a point near k = (0, 0, 0.25) (2 valleys) and at Γ (one valley, 0.29 eV higher). Here k is in the reciprocal axes of the conventional cell. Valleys with a barrier of under 15 meV between them count as one.", "The remaining notes are on the crystal's structure and ground state.", "The crystal lies 49 meV per atom above another structure of this formula, one built by analogy with a form of MgZrN₂, in space group I4_1/amd."]}, "run_times": {"this_property": ["r²SCAN+SOC single point with band energies, 6 runs (16 atoms, 54 k-points): from 10 s (bands at 10 k-points) to 29 s (bands at 44 k-points) on 16 vCPUs (AMD EPYC), summing to 2.1 min.", "Gaussian-process model of a hybrid's correction to the bands, 3 runs: 1 s each on 4 vCPUs (Intel Xeon), summing to 3 s.", "HSE06+SOC single point with band energies, 4 runs (16 atoms, 24 k-points, light settings): from 48 s (bands at 6 k-points) to 64 s (bands at 9 k-points) on 32 vCPUs, summing to 3.7 min.", "BoltzTraP2, band interpolation and Boltzmann transport (16 atoms, 10 bands, 225 irreducible k-points): 4 s on 4 vCPUs (Intel Xeon).", "BoltzTraP2, band interpolation and search for valleys (16 atoms, 10 bands, 225 irreducible k-points): 2 s on 4 vCPUs (Intel Xeon).", "Together these used 2.6 vCPU-hours."]}}